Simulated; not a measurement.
{"formula": "BaAgTeCl", "space_group": "P4/nmm", "property": "orbital make-up of the electronic states", "method": {"name": "r²SCAN+rVV10, with Löwdin's projections of the states", "program": "our DFT code", "known_error": "In our tests on 61 crystals, our DFT code and VASP agreed within 0.05 eV on a centre and 1 point on a share nine times in ten, but another choice of orbitals often changes a share by 10 to 60% of itself, and typically moves a centre by 0.1 eV, or by 0.3 for an early metal's d and 0.7 for a metal's p."}, "notes": ["Our DFT code projects the states on free atoms' orbitals, made orthogonal by Löwdin's method, and our own script averages over energy, so counts and shares are approximate.", "A shell's centre is the mean energy of the middle 80% of its filled states, over all its element's atoms, and its marks are the means around their 10% and 90% points. Its count includes its share of the bonds, so a formally empty shell has one too.", "Energies are from the valence-band top, and states are counted down to −12 eV, or −17 for Ba 5p, Te 5s, Te 5p and Cl 3p. A shell may have gaps between its marks, so its centre is a mean and needn't be a level. Weight in a distant band can pull a mark far out, and the centre too.", "The shares of the highest filled and the lowest empty state are means over any states that are degenerate with them. Those within 0.3 eV can differ, since a flatter band nearby can outweigh that state.", "The empty d shell of Ba is projected on for the shares, and not for the counts.", "The d shell of Ba is wide enough to take in part of the neighbours' states, so its weight in the filled states can be too high.", "These states are calculated without spin–orbit coupling, which would split Ba 5p and Te 5p.", "The remaining notes are on the crystal's structure and ground state.", "r²SCAN+rVV10 puts Cu's and Ag's filled d levels too high, so such a compound's gap is typically 0.6 to 1.1 eV too narrow, and can close.", "With spin–orbit coupling a gap in r²SCAN+rVV10 is usually too narrow, so it needn't be nearer the real one than the gap without."], "caution": "Some of these results are doubtful; see the notes after them.", "values": {"filled_shells": {"Ag 4d": {"electrons_per_atom": 9.9, "centre_eV": -3.9, "lower_mark_eV": -4.6, "upper_mark_eV": -2.5}, "Ba 5p": {"electrons_per_atom": 6.0, "centre_eV": -12.94, "lower_mark_eV": -13.1, "upper_mark_eV": -12.4}, "Te 5s": {"electrons_per_atom": 1.8, "centre_eV": -10.68, "lower_mark_eV": -11.1, "upper_mark_eV": -8.5}, "Te 5p": {"electrons_per_atom": 5.1, "centre_eV": -2.09, "lower_mark_eV": -4.5, "upper_mark_eV": -0.5}, "Cl 3p": {"electrons_per_atom": 5.8, "centre_eV": -3.53, "lower_mark_eV": -4.4, "upper_mark_eV": -2.5}}, "shares_within_0.3_eV_of_the_valence_band_top_percent": {"Te 5p": 73, "Ag 4d": 16, "Ba 5d": 5, "Cl 3p": 3, "the rest": 2}, "shares_within_0.3_eV_of_the_conduction_band_bottom_percent": {"Ba 5d": 44, "Ag 4d": 3, "Te 5p": 3, "Cl 3p": 1, "the rest": 50}, "shares_of_the_highest_filled_state_percent": {"Te 5p": 77, "Ag 4d": 18, "Cl 3p": 2, "Ba 5d": 2, "the rest": 2}, "shares_of_the_lowest_empty_state_percent": {"Ba 5d": 45, "Ag 4d": 3, "the rest": 51}}, "structure": {"origin_choice": 2, "cell": {"a": 4.784, "c": 9.999}, "sites": [["Ag", "2a", 0.75, 0.25, 0], ["Ba", "2c", 0.25, 0.25, 0.3074], ["Te", "2c", 0.25, 0.25, 0.8342], ["Cl", "2b", 0.75, 0.25, 0.5]], "relaxed_in": "r²SCAN+rVV10", "starting_structure": "a calculated one, made by putting other elements into a structure from the Materials Project or the Crystallography Open Database and relaxing it with the learned potential PET-OMat"}, "ground_state": {"method": "r²SCAN+rVV10", "program": "our DFT code", "energy_above_hull_meV_per_atom": 2, "magnetic_order": "none"}, "notes_on_the_results": {"notes": ["The highest energy at which Ba 5p holds most of the states is −12.53 eV, and the next band begins 1.45 eV above that.", "The rest of the states lies in shells that aren't named, such as most elements' outer s, or in no orbital, as between the atoms. At the conduction-band bottom it is so large that the named shells are a poor description. Most metals' empty p shells aren't projected on, so their neighbours' counts and shares take in part of that weight."]}, "run_times": {"this_property": ["Our DFT code, r²SCAN+rVV10 single point with density of states, 2 runs (8 atoms, 108 k-points, 864-point k-mesh for the density of states): 22 to 25 s each on 16 vCPUs (Intel Xeon).", "Of these, the runs added for the analysis of the shells (methods run: r²SCAN+rVV10) used 6.7 vCPU-minutes.", "Of these, the runs added for the analysis of the band edges (methods run: r²SCAN+rVV10) used 5.9 vCPU-minutes.", "A calculation may also rest on runs that weren't added for it."]}}